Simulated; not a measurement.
{"step": "Mo(C6H6)2* → Mo(cyclo[CCHCHCHCHCH])(C6H6)* + H*", "abbreviations": {"C6H6": "benzene, C6H6"}, "face": "tetragonal MoSi₂(110)", "about": "Part of a network of reactions for the thermal atomic layer deposition of MoSi2 on itself. The slab was cut from the crystal at rev-vdW-DF2's lattice (a = 3.215, c = 7.867 Å), and is 6.8 Å thick, with its lowest 50% of atoms held and Mo and Si outermost. In rev-vdW-DF2 its surface energy is 8% above that of the lowest face that was tried, (112), at chemical potentials midway between those of the film's equilibria with its two neighbouring solids. In rev-vdW-DF2's tests of this slab with Cl, CO and an adatom, a finer k-mesh than the energies' moved an energy of adsorption by up to 0.005 eV (0.2%), a wider cell (where the site was the same) by 0.007 eV (0.3%), and more held layers by 0.04 eV (2.1%), where the percentages are of those energies' mean size. The film is taken to be this form of the crystal, though it may grow in another, or be amorphous.", "method": "Plane-wave PAW DFT in our DFT code. rev-vdW-DF2 made the structures and vibrations, from starts that learned potentials proposed, and r²SCAN+rVV10, optB88-vdW and RPBE are single points on those structures. optB88-vdW is close kin to rev-vdW-DF2, so their agreement shows little, and RPBE has no dispersion, so it binds large fragments too weakly. A star marks what is adsorbed. Each fragment is alone in its cell on a clean face, where a film that grows is crowded and rough. Energies are electronic, with no zero-point energy unless they say so. The slab is Mo36Si72, with its lowest 54 atoms held, in a cell of 1.61 nm² by 27.5 Å, with a dipole correction. Its k-mesh is 2×2 shifted for structures and 3×3 shifted for energies, which are extrapolated from a Gaussian smearing of 0.2 eV. Each energy had a search for lower electronic states. rev-vdW-DF2's also tested for a magnet, and the other methods have spin only where it found one. Wavenumbers are with the slab held still, so by the reduced mass the stretch of a bond to one of its atoms is too low, by up to about half where that atom is much the lighter. Reactants and products are each at their lowest found, and apart, from runs that aren't among those timed here. For a metal complex that any cycle doses, a whole silane, H2, O2, O3 and N2O, that is only among the forms in which it lands from the gas. Free molecules and solids were relaxed in rev-vdW-DF2 too, in cells and meshes of their own, and each method has one cutoff for them and the slab. Atoms count as bonded within 1.22 times the sum of their covalent radii plus 0.1 Å, and hollows of different stacking aren't told apart.", "search": "The learned potential PET-MAD began 18 scans and 40 guesses with the bonds half made, and refined the lowest, which it also tried at 24 other places. Another learned potential climbed from 32 copies of the lowest tops. DFT tried 2 of the lowest paths, and a lower one may exist. Moves between sites and conformers are taken to be faster than the step. One calculator jumped between all these structures, which is the likely cause of any warning on its trajectory's energy.", "known_errors": ["Against 15 barriers of small molecules on Ru, Rh, Ir and NiAl, derived from measurements (three are those of functionals that match molecular beams, one of them RPBE), the mean absolute error was 0.41 eV (46% of the mean size) in rev-vdW-DF2, 0.50 (55%) in r²SCAN+rVV10, 0.35 (39%) in optB88-vdW and 0.16 (18%) in RPBE. On average rev-vdW-DF2 put the 7 from the gas 0.56 eV (77%) too low, the 5 splittings on the surface 0.29 eV (31%) too low and the 3 recombinations 0.28 eV (22%) too high. In rev-vdW-DF2, 29 differences between them of over 0.2 eV (0.87 on average) were 58% off, and 86% had the right sign. So rev-vdW-DF2 missed our pass mark (0.2 eV and 25%, with differences under 50% off and 85% right in sign). RPBE met it. Trends between faces are barely tested. No measured case had a halogen, a precursor or a large ligand, or was on Mo or a silicide.", "In all 26 whole reactions that were checked against tabulated enthalpies (of metal halides, carbonyls and RuO₄), all four methods put the way from the gaseous precursor to the film too far uphill, by a mean 1.6 to 1.9 eV a molecule (47% to 57% of the mean size). Their spread doesn't show this error, and how it's shared among the steps is unknown.", "A random 162 steps were searched again on PET-MAD alone, about three times as hard and from another seed. In rev-vdW-DF2 its top was over 0.1 eV lower (about 14% of a typical barrier) in 24, and that much higher in 11. Only 10 of the lower ones were converged saddles that lead to the products, and those were at most 0.5 eV lower.", "As a test of the program alone, VASP made r²SCAN+rVV10 single points on the same structures for 1099 steps of smaller fragments without spin. Its barriers differed from our DFT code's by a mean 0.004 eV (0.6% of their mean size), and by at most 0.03."], "outcome": "The top is a saddle that was converged on DFT's forces, with a negative curvature along its mode. DFT relaxations from its two sides gave the structures before and after it. Those could stop at 0.05 eV/Å, so either may be a shelf and no true minimum.", "top_above_the_reactants_eV": {"rev-vdW-DF2": 0.39, "r²SCAN+rVV10": 0.45, "optB88-vdW": 0.45, "RPBE": 0.61, "range": "0.22 eV, 46% of their mean size (0.06 eV without RPBE)"}, "top_above_the_free_molecule_eV": {"rev-vdW-DF2": -0.53, "r²SCAN+rVV10": -0.53, "optB88-vdW": -0.55, "RPBE": 0.91, "range": "1.46 eV, 232% of their mean size (0.02 eV without RPBE)", "signs": "differ, but only by RPBE's"}, "reaction_energy_eV": {"rev-vdW-DF2": -1.82, "r²SCAN+rVV10": -1.85, "optB88-vdW": -1.84, "RPBE": -1.15, "range": "0.70 eV, 42% of their mean size (0.03 eV without RPBE)", "signs": "agree"}, "rates": {"about": "By transition-state theory, at kT/h over the highest in free energy of the top and the two sides, with no tunnelling, diffusion or count of equivalent paths. Where two fragments meet, a constant is per site, and is to be multiplied by both coverages. The adsorbate's atoms vibrate harmonically on a rigid slab, with imaginary modes and those under 50 cm⁻¹ raised to that, which understates the entropy of what is loosely bound.", "°C": [200, 300, 400], "forward": {"rev-vdW-DF2_zero_point_change_to_the_top_eV": -0.18, "rev-vdW-DF2_prefactor_over_the_top_at_300_°C_per_s": "1.6e+12", "log10_rate_constant_per_s": {"rev-vdW-DF2": [9.9, 10.4, 10.7], "r²SCAN+rVV10": [9.3, 9.9, 10.3], "optB88-vdW": [9.4, 9.9, 10.3], "RPBE": [7.6, 8.5, 9.1], "range": [2.3, 1.9, 1.6], "range_without_RPBE": [0.6, 0.5, 0.4]}}, "backward": {"rev-vdW-DF2_zero_point_change_to_the_top_eV": -0.02, "rev-vdW-DF2_prefactor_over_the_top_at_300_°C_per_s": "2.6e+12", "log10_rate_constant_per_s": {"rev-vdW-DF2": [-10.9, -6.9, -4.0], "r²SCAN+rVV10": [-11.8, -7.6, -4.6], "optB88-vdW": [-11.6, -7.5, -4.5], "RPBE": [-6.0, -2.8, -0.6], "range": [5.8, 4.8, 4.0], "range_without_RPBE": [0.9, 0.7, 0.6]}}, "from_the_gas": {"about": "Of an ideal gas that is trapped at every collision, and then either leaves or takes this step, on 15 sites a nm².", "collisions_per_site_and_s_at_10_Pa": [5100.0, 4600.0, 4300.0], "log10_chance_per_collision": {"rev-vdW-DF2": [0.0, 0.0, 0.0], "r²SCAN+rVV10": [0.0, 0.0, 0.0], "optB88-vdW": [0.0, 0.0, 0.0], "RPBE": [-12.6, -11.0, -9.8], "range": [12.6, 11.0, 9.8], "range_without_RPBE": [0.0, 0.0, 0.0]}}}, "in_rev-vdW-DF2": {"apart": {"Mo(C6H6)2*": "no bond to the slab", "Mo(cyclo[CCHCHCHCHCH])(C6H6)*": "Mo to 2 Mo and 2 Si; C to 1 Mo (×2)", "H*": "H to 1 Mo"}, "along_the_path": {"before": {"eV_against_the_top_on_the_structures_mesh": -0.38, "parting_C8–H9_Å": 1.13, "bonded": "C to 1 Mo; H to 1 Mo"}, "top": {"eV_against_the_top_on_the_structures_mesh": 0.0, "parting_C8–H9_Å": 1.61, "bonded": "C to 1 Mo; H to 1 Mo"}, "after": {"eV_against_the_top_on_the_structures_mesh": -0.19, "parting_C8–H9_Å": 2.29, "bonded": "C to 1 Mo; H to 1 Mo and 1 Si"}}, "at_the_top": {"bonds_to_the_slab_Å": {"C8–Mo(s)": [2.29], "H9–Mo(s)": [1.8]}, "own_bonds_Å": {"Mo1–C2": 2.29, "Mo1–C4": 2.27, "C2–C4": 1.42, "Mo1–C6": 2.27, "C4–C6": 1.43, "Mo1–C8": 2.39, "C6–C8": 1.44, "Mo1–C10": 2.29, "C8–C10": 1.44, "Mo1–C12": 2.28, "C2–C12": 1.42, "C10–C12": 1.42, "Mo1–C14": 2.27, "Mo1–C16": 2.27, "C14–C16": 1.42, "Mo1–C18": 2.26, "C16–C18": 1.42, "Mo1–C20": 2.27, "C18–C20": 1.43, "Mo1–C22": 2.29, "C20–C22": 1.42, "Mo1–C24": 2.28, "C14–C24": 1.42, "C22–C24": 1.42}, "bader_charge_e": -0.24, "bader_charges_e": {"Mo1": 1.1, "C2": -0.11, "C4": -0.12, "C6": -0.14, "C8": -0.28, "C10": -0.13, "C12": -0.12, "C14": -0.11, "C16": -0.11, "C18": -0.12, "C20": -0.12, "C22": -0.12, "C24": -0.13}, "work_function_eV": {"clean": 4.45, "with_it": 3.53}, "d_band_centre_of_the_bonded_atoms_when_clean_eV": -0.11, "moment_of_the_cell_μB": 0.37, "largest_move_of_a_slab_atom_Å": 0.09, "wavenumbers_cm-1": "828i 33 38 46 55 74 113 118 169 185 283 336 342 354 373 395 406 410 434 461 573 593 596 605 612 615 626 748 777 808 822 834 842 854 862 884 899 900 954 961 980 985 988 989 1000 1021 1100 1110 1119 1121 1139 1251 1299 1327 1364 1378 1396 1404 1410 1435 1442 1469 1476 1522 2883 3022 3033 3033 3073 3076 3077 3082 3088 3090 3093", "structure_Å": "Mo1 0.00 0.00 4.16; C2 -1.50 -1.46 5.09; H3 -1.69 -1.62 6.16; C4 -2.21 -0.47 4.37; H5 -2.97 0.14 4.87; C6 -1.93 -0.25 2.99; H7 -2.49 0.54 2.48; C8 -1.00 -1.06 2.26; H9 0.03 -0.25 1.33; C10 -0.23 -1.99 3.05; H11 0.56 -2.58 2.57; C12 -0.49 -2.21 4.43; H13 0.09 -2.95 4.97; C14 0.23 2.25 4.40; H15 -0.50 3.03 4.17; C16 0.29 1.66 5.69; H17 -0.41 1.97 6.47; C18 1.22 0.62 5.96; H19 1.24 0.14 6.94; C20 2.13 0.18 4.94; H21 2.84 -0.62 5.15; C22 2.09 0.79 3.66; H23 2.76 0.46 2.87; C24 1.14 1.81 3.39; H25 1.08 2.25 2.38; Mo(s) -0.89 -1.00 -0.03"}}, "notes": ["Mo(C6H6)2* is taken as it lands from the gas, with no full bond from its Mo to the slab. A form with one may be much lower, and may be the one in which it lands on another face.", "Whatever has over nine atoms other than H is in a wider cell than the rest. Each energy is taken against its own cell's clean slab.", "In RPBE the reactant lies above the free molecule at this structure, so that method's rates here mean little."], "run_times": ["a search for a fragment's poses with the learned potential PET-MAD (133 atoms): 1,230 s on 16 vCPUs (AMD EPYC).", "a search for a step's saddles with the learned potential PET-MAD (133 atoms): 1,954 s on 16 vCPUs (Intel Xeon).", "rev-vdW-DF2 search for a saddle and its ends in our DFT code, with the learned potential PET-MAD choosing the steps, 2 runs (133 atoms): 1,673 to 3,339 s each on 16 vCPUs (AMD EPYC, Intel Xeon).", "rev-vdW-DF2 relaxation of a slab in our DFT code (108 atoms): 53 s on 16 vCPUs (Intel Xeon).", "rev-vdW-DF2 single point on a slab in our DFT code, with a search for lower electronic states, 2 runs (108 atoms): 44 to 1,613 s each on 16 vCPUs (Intel Xeon).", "r²SCAN+rVV10 single point on a slab in our DFT code, with a search for lower electronic states (108 atoms): 384 s on 16 vCPUs (Intel Xeon).", "optB88-vdW single point on a slab in our DFT code, with a search for lower electronic states (108 atoms): 124 s on 16 vCPUs (Intel Xeon).", "RPBE single point on a slab in our DFT code, with a search for lower electronic states (108 atoms): 115 s on 16 vCPUs (Intel Xeon).", "searches for saddles and their ends with a learned potential, and not DFT (133 atoms): 19 s on one shared H100.", "rev-vdW-DF2 single point on a slab in our DFT code, with a search for lower electronic states (133 atoms): 313 s on 32 vCPUs (Intel Xeon).", "r²SCAN+rVV10 single point on a slab in our DFT code, with a search for lower electronic states (133 atoms): 351 s on 32 vCPUs (AMD EPYC).", "optB88-vdW single point on a slab in our DFT code, with a search for lower electronic states (133 atoms): 263 s on 32 vCPUs (AMD EPYC).", "RPBE single point on a slab in our DFT code, with a search for lower electronic states (133 atoms): 636 s on 32 vCPUs (Intel Xeon).", "rev-vdW-DF2 force constants of an adsorbate by finite differences in our DFT code, 5 runs (133 atoms): 1,500 to 2,489 s each on 16 vCPUs (Intel Xeon)."]}